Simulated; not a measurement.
{"formula": "ZrNi5Al2", "space_group": "I4/mmm", "property": "electric field gradients and quadrupole couplings", "method": {"name": "r²SCAN", "program": "our DFT code", "known_error": "In our tests on 74 crystals, 83 quadrupole couplings of various elements lay typically 10% from the measured ones, and within 25% four times in five, though small ones can be far off."}, "notes": ["The gradients are for atoms at rest. Vzz is the tensor's principal value of largest size. A coupling is the size of eQVzz/h, for the isotope's tabulated quadrupole moment Q (Stone, IAEA, INDC(NDS)-0833, 2021). A site's number counts its element's sites in the structure's order."], "caution": "Some of these results are doubtful; see the notes after them.", "structure": {"cell": {"a": 3.828, "c": 13.461}, "sites": [["Zr", "2a", 0, 0, 0], ["Ni", "2b", 0, 0, 0.5], ["Ni", "8g", 0, 0.5, 0.1355], ["Al", "4e", 0, 0, 0.2521]], "relaxed_in": "r²SCAN", "starting_structure": "a calculated one from the Alexandria database"}, "values": {"sites": {"Zr": {"Vzz_1e21_V_per_m2": -0.88, "asymmetry": 0.0, "isotope": "91Zr", "quadrupole_coupling_size_MHz": 3.73, "highest_NQR_line_MHz": 1.12}, "Ni1": {"Vzz_1e21_V_per_m2": -3.38, "asymmetry": 0.0, "isotope": "61Ni", "quadrupole_coupling_size_MHz": 13.3, "highest_NQR_line_MHz": 6.63}, "Ni2": {"Vzz_1e21_V_per_m2": -1.61, "asymmetry": 0.48, "isotope": "61Ni", "quadrupole_coupling_size_MHz": 6.32, "highest_NQR_line_MHz": 3.27}, "Al": {"Vzz_1e21_V_per_m2": -0.1, "asymmetry": 0.0, "Vzz_axis": "along c", "isotope": "27Al", "quadrupole_coupling_size_MHz": 0.352, "highest_NQR_line_MHz": 0.106}}}, "ground_state": {"method": "r²SCAN", "program": "our DFT code", "energy_above_hull_meV_per_atom": 27, "magnetic_order": "none"}, "notes_on_the_results": {"notes": ["At Al, a coarser mesh of k-points changes the gradient by 14%.", "By Löwdin's projections, Al's p orbital along the axis of Vzz holds 0.96 electrons, and the two across it 0.82 each on average. These counts move charge from anions to cations, so they compare only between sites with like neighbours, and to about 0.03 electron. In our tests an imbalance of under 0.2 electron followed the gradient poorly.", "The gradient at Ni1 and Ni2 is less sure than the known error says. In our repeats of gradients over 0.3 × 10²¹ V/m² that passed our other checks, our DFT code's and VASP's sizes differed by over a quarter at 17 of 48 sites of Ni and 12 of 44 of Ir, against 4% of all others.", "At Zr, Ni1 and Ni2, a coarser mesh of k-points may change the gradient by up to a quarter, or by 0.04 × 10²¹ V/m² where it is small."]}, "run_times": {"this_property": ["Our DFT code, r²SCAN single point with electric field gradients (8 atoms, 3,969 k-points): 17 s on 16 vCPUs (AMD EPYC).", "Our DFT code, r²SCAN single point with electric field gradients (8 atoms, 1,944 k-points): 26 s on 4 vCPUs (AMD EPYC).", "Our DFT code, r²SCAN single point (8 atoms, 972 k-points): 23 s on 4 vCPUs (AMD EPYC).", "Together these used 7.8 vCPU-minutes."]}}